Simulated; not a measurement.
{"formula": "CsUO3F", "space_group": "P2_1/m", "property": "lattice thermal conductivity", "of": {"temperature_K": 600}, "method": {"name": "the phonons' Boltzmann equation with three-phonon, four-phonon and isotope scattering, and wave-like tunnelling between branches, on forces from r²SCAN", "program": "The DFT code, phono3py 4.13 and FourPhonon 1.3, with our own scripts for the force constants", "known_error": "In our tests near 300 K, some in PBEsol, crystals that were too anharmonic for this method or had imaginary modes came out at 0.3 to 4 times the measured value."}, "notes": ["The crystal is taken as perfectly ordered, and any mixing of its elements on one kind of site, as in a solid solution, would usually lower the conductivity, and greatly if their masses differ widely.", "Wavevectors q are in the reciprocal axes of the conventional cell.", "The vibrations are calculated without spin–orbit coupling, which can shift them with such heavy atoms.", "The remaining notes are on the crystal's structure and ground state.", "Where empty 5f levels set the gap, that in r²SCAN can be far narrower than a hybrid functional's, and we haven't tested it against measurement.", "With spin–orbit coupling a gap in r²SCAN is usually too narrow, so it needn't be nearer the real one than the gap without."], "caution": "Some of these results are doubtful; see the notes after them.", "values": {"conductivity_W_per_m_K": null}, "structure": {"cell": {"a": 7.639, "b": 3.921, "c": 8.208, "beta": 111.18}, "sites": [["Cs", "2e", 0.194, 0.25, 0.2834], ["U", "2e", 0.338, 0.25, 0.8064], ["O", "2e", 0.1456, 0.25, 0.8909], ["O", "2e", 0.4911, 0.25, 0.6788], ["O", "2e", 0.5309, 0.25, 0.0945], ["F", "2e", 0.829, 0.25, 0.3706]], "relaxed_in": "r²SCAN", "starting_structure": "a calculated one, made by putting other elements into a structure from the Materials Project or the Crystallography Open Database and relaxing it with the learned potential PET-OMat"}, "ground_state": {"method": "r²SCAN", "program": "dft", "energy_above_hull_meV_per_atom": 26, "magnetic_order": "none"}, "notes_on_the_results": {"notes": ["The conductivity isn't settled, since at 600 K the calculated widths of its phonons are on average 13.4% of their frequencies, and we trust this perturbation theory only up to 8%. The fitted force constants give no imaginary phonon.", "The solution itself came to 0.93 W/(m K), as a mean over directions. That and the figures below may be far off, and count as no values. In our tests, crystals that were too anharmonic mostly came out at 0.4 to 0.9 times their measured conductivities, but CuI at 4 times. The force constants were fitted to the forces in 118 randomly displaced supercells, with Born charges found by perturbation theory with r²SCAN.", "By direction, the solution came to 0.70 W/(m K) along a, 1.55 along b and 0.57 along c, and its principal values are 0.55, 0.70 and 1.55. The lowest lies 1° from the normal to a and b.", "The heat capacity is 2.05 MJ/(m³ K). In displacements as large as classical thermal motion's, the cubic forces are 22% of the harmonic ones. The strongest bonds set that figure, which says little of a loosely held atom. Over all the modes, most of which carry little heat, the phonons' widths are on average 13.4% of their frequencies. Four-phonon collisions make 24% of the scattering of those that carry the heat.", "Half of the heat is carried by phonons below 51 cm⁻¹, and nine tenths below 562, in a spectrum that reaches 886 and whose widest gap runs from 613 to 753. Half is carried by free paths of over 2.0 nm, in modes that hold 3.5% of the heat capacity. Half is carried by phonons that are faster than 1.9 km/s, and half by those that live longer than 1.4 ps. These medians follow whichever modes still carry the heat, so more scattering can raise them. Those figures are of the mean over directions. In the worst one, half of the heat is carried by modes that hold 0.38% of the heat capacity, and the carriers' velocities have a median component that way of 1.3 km/s, and their lifetimes a median of 2.8 ps. In the best, those are 3.7%, 1.7 km/s and 0.73 ps.", "By frequency, in steps of 100 cm⁻¹ from zero, the shares of the heat are 65, 5, 3, 4, 9, 6, 0, 1 and 7%. By branch, counted from the lowest at each wavevector, the first 6 carry 18, 16, 14, 3, 3 and 3%, and the other 30 together 42%.", "These are the 8 modes with the largest shares of the heat on this mesh of 735 wavevectors, each with its number of equivalent wavevectors, its frequency, speed and lifetime, and their joint share: branch 3 at q = (1/7, 0, 0), ×2, 20 cm⁻¹, 3.0 km/s, 10 ps, 1.4%; branch 3 at q = (1/7, 0, −1/7), ×2, 20 cm⁻¹, 2.9 km/s, 9.9 ps, 1.3%; branch 1 at q = (0, 1/15, 0), ×2, 2 cm⁻¹, 1.7 km/s, 29 ps, 1.1%; branch 3 at q = (0, 1/15, 1/7), ×4, 23 cm⁻¹, 3.3 km/s, 4.2 ps, 1.1%; branch 3 at q = (0, 1/15, 0), ×2, 22 cm⁻¹, 3.7 km/s, 5.9 ps, 1.1%; branch 3 at q = (1/7, 1/15, −1/7), ×4, 28 cm⁻¹, 3.2 km/s, 3.9 ps, 1.0%; branch 3 at q = (1/7, 1/15, 0), ×4, 29 cm⁻¹, 3.3 km/s, 3.8 ps, 1.0%; branch 1 at q = (1/7, 1/15, −1/7), ×4, 12 cm⁻¹, 2.0 km/s, 9.2 ps, 1.0%. The modes nearest Γ also stand for the longer waves that the mesh misses, so their shares, and those of the lowest frequencies, depend on the mesh. The four-phonon rates are sampled at random, so the lifetime and share of a mode that is scattered mostly that way can be far off.", "It would be 35% higher without four-phonon scattering, the same with one isotope of each element, and 2% lower by relaxation times, which treat every collision as resisting the flow. Tunnelling between modes gives 33% of it, or 0.31 W/(m K), which is left out of the shares of the heat above. Our own correction for the longest sound waves, which phono3py's mesh samples poorly, gives 5% of the conductivity. In grains of 100 nm, whose walls scatter every phonon, it is 0.89 W/(m K), or 96% as much. That includes 0.31 W/(m K) of tunnelling, which was calculated again with the walls' scattering added to the modes' widths. Of the heat in those grains, tunnelling aside, half is carried below 58 cm⁻¹ and nine tenths below 578, and the lowest three branches carry 45%. With tunnelling, the conductivity within such a grain is 0.66 W/(m K) along a, 1.50 along b and 0.54 along c. Tunnelling isn't calculated again for the mean values without four-phonon scattering and with one isotope of each element, but is held at 0.31 W/(m K).", "By the fitted force constants, the lowest optical mode at Γ is 43 cm⁻¹, moving the atoms mostly along b, with 86% of its kinetic energy on Cs and 10% on U; and the lowest mode of the waves that double the cell, at q = (0, 0, 1/2), is 13 cm⁻¹, with 55% of its kinetic energy on U, 31% on Cs and 10% on O. Under 40 cm⁻¹ the fit can be off by tens of cm⁻¹, and can hide a weak instability. A mode can be low because its atoms are heavy, so these shares needn't show which atom is held most loosely.", "At 600 K its phonons are strongly damped. Heat then also shifts their frequencies, which is left out, and can change the value by a third or more.", "In its harmonic spectrum, by frozen waves, a mode at Γ or on the zone's boundary is too soft, beside the calculation's noise, to be sure of its frequency or that it's real."]}, "run_times": {"this_property": ["Drawing of randomly displaced supercells: 2 s on 4 vCPUs (AMD EPYC).", "r²SCAN single point, 74 runs: from 8 s (60 atoms, 4 k-points) to 33 s (60 atoms, 8 k-points) on 16 vCPUs (Intel Xeon), summing to 19 min.", "r²SCAN single point, 48 runs: from 18 s (36 atoms, 4 k-points) to 39 s (48 atoms, 4 k-points) on 4 vCPUs (Intel Xeon), summing to 23 min.", "r²SCAN DFPT permittivity and Born charges with their ground state (12 atoms, 72 k-points, 288-point k-mesh for the field's response in a reduced basis, 432-point k-mesh for the sum of the electric susceptibility): 4.4 min on 16 vCPUs (Intel Xeon).", "phono3py and FourPhonon, phonon Boltzmann transport with three-phonon scattering and randomly sampled four-phonon processes, after a fit of force constants to given forces (12 atoms, 735 three-phonon q-points): 5.2 min on 16 vCPUs (AMD EPYC).", "Together these used 9.3 vCPU-hours."]}}